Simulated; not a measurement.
{"formula": "BrF5", "space_group": "Cmc2_1", "property": "effective masses", "method": {"name": "r²SCAN+rVV10 without spin–orbit coupling or phonons, as the bare bands' conductivity masses, averaged over each edge's carriers at 300 K", "program": "The DFT code and BoltzTraP2 26.3.1", "known_error": "We have no test on crystals of molecules or on bands as narrow as its electrons', whose masses depend strongly on the functional, and whose real carriers often hop as small polarons."}, "notes": ["A carrier's mass is the harmonic mean over directions.", "The distance to the next band is the least at one k-point, among the states within 0.1 eV of the edge.", "Coordinates of k are in the reciprocal axes of the conventional cell.", "The remaining notes are on the crystal's structure and ground state.", "In a crystal of molecules, the gap in r²SCAN+rVV10 was typically 35 to 45% narrower than by G₀W₀ in our tests."], "caution": "The crystal's structure or ground state is in some doubt; see the notes after the results.", "structure": {"cell": {"a": 6.262, "b": 7.043, "c": 7.769}, "sites": [["Br", "4a", 0, 0.1703, 0], ["F", "4a", 0, 0.0198, 0.1923], ["F", "4a", 0, 0.3517, 0.1475], ["F", "4a", 0, 0.3517, 0.8419], ["F", "8b", 0.2152, 0.3101, 0.5108]], "relaxed_in": "r²SCAN+rVV10", "starting_structure": "a calculated one from the Materials Project"}, "values": {"electron_mass_mₑ": 3.2, "electron_masses_by_direction_mₑ": {"along c": 1.3, "along a": 7.2, "along b": 23}, "electron_density_of_states_mass_mₑ": 5.6, "effective_density_of_conduction_states_at_300_K_per_cm3": 3.3e+20, "conduction_bottom_at": "zone-boundary point k = (0, 1, 0)", "distance_to_the_next_conduction_band_eV": 0.2, "hole_mass_mₑ": 2.2, "hole_masses_by_direction_mₑ": {"along c": 1.2, "along a": 2.0, "along b": 42}, "hole_density_of_states_mass_mₑ": 5.2, "effective_density_of_valence_states_at_300_K_per_cm3": 3e+20, "valence_top_at": "near k = (0.46, 0.01, 0)", "distance_to_the_next_valence_band_eV": 0.54}, "ground_state": {"method": "r²SCAN+rVV10", "program": "dft", "energy_above_hull_meV_per_atom": 6, "magnetic_order": "none"}, "notes_on_the_results": {"notes": ["The remaining notes are on the crystal's structure and ground state.", "The crystal lies 6 meV per atom above another structure of this formula, one built by analogy with a form of NbF₅, in space group P-1."]}, "run_times": {"this_property": ["r²SCAN+rVV10 single point with band energies, 5 runs (12 atoms, 75 k-points): from 7 s (bands at 64 k-points) to 15 s (bands at 320 k-points) on 16 vCPUs (AMD EPYC), summing to 51 s.", "r²SCAN+rVV10 single point with band energies (12 atoms, 75 k-points, bands at 1 k-point): 10 s on 4 vCPUs (AMD EPYC).", "BoltzTraP2, band interpolation and Boltzmann transport (12 atoms, 4 bands, 574 irreducible k-points): 6 s on 4 vCPUs (AMD EPYC).", "Together these used 15 vCPU-minutes."]}}